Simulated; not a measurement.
{"formula": "Ta4FeP", "space_group": "P4/mcc", "property": "phonon-limited electrical resistivity", "method": {"name": "An attempt at harmonic phonons and their coupling to the electrons by linear response in r²SCAN, without spin–orbit coupling, and then at the Boltzmann equation, whose result our own script scales to the converged plasma energy", "program": "dft", "known_error": "In our tests it gave 0.35 to 1.6 times the measured resistivities of 37 compounds, and typically 0.85 times."}, "notes": ["Spin–orbit coupling is left out, which may matter with Ta.", "The remaining notes are on the crystal's structure and ground state.", "A real form can lie above another if it is made at high pressure or temperature. DFT can also misrank two forms, as r²SCAN puts rutile above anatase, and hcp Co above bcc.", "r²SCAN puts the magnetic metals Cr, Fe and Co too low in energy beside many of their compounds, so one that has been made can seem unstable, most of all where that element is among its competing phases.", "r²SCAN can give a metal moments that are too large, or that the real one lacks, and can choose the wrong order."], "caution": "Some of these results are doubtful; see the notes after them.", "values": {"resistivity_300K_microohm_cm": null}, "structure": {"cell": {"a": 6.153, "c": 4.949}, "sites": [["Ta", "8m", 0.159, 0.3335, 0], ["Fe", "2a", 0, 0, 0.25], ["P", "2c", 0.5, 0.5, 0.25]], "relaxed_in": "r²SCAN", "starting_structure": "a calculated one from the Materials Project"}, "ground_state": {"method": "r²SCAN", "program": "dft", "energy_above_hull_meV_per_atom": 148, "magnetic_order": "antiferromagnetic", "kind_of_order_is_decided_in_this_method": false}, "notes_on_the_results": {"notes": ["No value is given. The ground state has moments, which a run in PBEsol didn't keep, and this calculation is of the crystal without them.", "The run's numbers follow all the same. They may be far off.", "The DFT code relaxed the crystal again in r²SCAN, where its volume is 0.2% smaller and its cell's proportions change by 4%. Linear response gave its harmonic phonons and their coupling to the electrons, on a mesh that stands for a supercell 12 Å wide. The electrons' smearing of 0.4 eV, with which the phonons were calculated, can hide a weak charge-density wave. For the sums over the Fermi surface, the phonons and their coupling were interpolated onto a much denser mesh.", "By the Boltzmann equation, phonons give a perfect crystal 188 μΩ cm at 300 K, as the inverse of its mean conductivity. It is 240 in the plane of a and b, and 132 along c.", "Carriers, in r²SCAN: a plasma energy of 2.41 eV, 0.68 states per eV per atom at the Fermi level, and a root mean square speed of 0.23 × 10⁶ m/s. The plasma energy is a root mean square over directions. It is 2.14 in the plane of a and b, and 2.87 along c.", "Scattering: λ = 1.12, and λ_tr = 1.07 with each collision counted by how much it turns the current. Half of λ_tr comes from phonons under 15.2 meV. The lifetime, by Drude's formula, is 4.49 fs.", "In μΩ cm, the resistivity is 1207 λ_tr over the square of the plasma energy in eV, times 0.96 for how fully 300 K excites the phonons, and times 0.88 for the rest: the current favours the states that scatter least, and the bands change within kT of the Fermi level. With only the temperature and the phonons' excitation changed, as in Ziman's formula, it rises by 0.362% per K at 300 K, and falls to 30.3 μΩ cm at 77 K, where that formula errs high. Half of the resistivity at 77 K comes from phonons under 12.7 meV.", "The mean free path, weighted by the current, is 1.66 nm. That is so short that a real crystal's resistivity would begin to saturate, below this value. A square wire 8 nm wide along c, the best of three directions at right angles, would have 147 μΩ cm, if its walls scatter every electron diffusely. Wires in other directions may differ: in our two tests on cubic metals, they gave up to 7% more in NiAl, and about twice as much in ReO₃.", "By Drude's formula, the resistivity is scaled from the plasma energy on the Fermi surface's mesh to the converged one. The mean free path isn't scaled, and its change with the mesh isn't given. With an eighth of the points on the mesh for the Fermi surface, the resistivity comes out within 1%, and the wire's differs by 1%. The density of states on the mesh for the Fermi surface is 6% above the converged one, so λ is probably about as much too high. The figure that is given for the states at the Fermi level is the converged one, and not the mesh's. There were 2 runs, in which the phonons' mesh, the k-points and the Fermi surface's mesh stood for supercells of the following widths. At 12, 36 and 97 Å, the Fermi surface wasn't well resolved, and λ was 1.11. The run at 12, 36 and 146 Å gave this result. The phonons' own mesh wasn't refined. At q = (0.5, 0, 0) and q = (0.5, 0, 0.5) in the reciprocal axes of the cell that is given, where a distortion would double the primitive cell, the phonons are merely interpolated, so an instability there could be missed.", "The remaining notes are on the crystal's structure and ground state.", "The crystal lies 148 meV per atom above another structure of this formula, one from our own calculations in space group P4/nbm.", "The magnetic order is undecided, since the lowest states are too close to rank with confidence."]}, "run_times": {"this_property": ["r²SCAN single point, 2 runs (12 atoms): 4 s (48 k-points) and 14 s (448 k-points) on 4 vCPUs (Intel Xeon).", "r²SCAN relaxation (12 atoms, 200 k-points, 6 steps): 10 s on 16 vCPUs (Intel Xeon).", "r²SCAN DFPT electron–phonon coupling with its ground state, Boltzmann resistivity and Eliashberg equations, 2 runs (12 atoms, 216 k-points, 8-point q-mesh): 37 min (4,096-point fine k- and q-mesh) and 55 min (13,824-point fine k- and q-mesh) on 60 vCPUs (Intel Xeon).", "Together these used 92 vCPU-hours."]}}